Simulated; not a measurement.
{"series": "CH3CH2CH2C* → CH2CH2CH2C* + H*, on the clean faces of conductors", "what_changes": "the face", "about": "These values are gathered from the members' own records, and the series may have further members that aren't given here. A pair of members is compared in the methods that have both. The methods disagree on it if two put it in opposite orders, each by more than any stated margin, and it's otherwise too close to tell if one is within that margin. Signs are counted likewise. A percentage is null where the mean size is within the margin. Agreement between methods doesn't show that they're right.", "quantities": [{"quantity": "the reaction's energy, in eV", "methods_and_checks": ["Plane-wave PAW DFT. rev-vdW-DF2 made the structures and vibrations, from starts that learned potentials proposed, and r²SCAN+rVV10, optB88-vdW and RPBE are single points on those structures. optB88-vdW is close kin to rev-vdW-DF2, so their agreement shows little, and RPBE has no dispersion, so it binds large fragments too weakly. A star marks what is adsorbed. Each fragment is alone in its cell on a clean face, where a film that grows is crowded and rough. Energies are electronic, with no zero-point energy unless they say so. Against 9 binding energies of H, O and small molecules on Ru, Rh and Ir, derived from measurements, the mean absolute error was 0.33 eV (29% of the mean size) in rev-vdW-DF2, 0.49 (43%) in r²SCAN+rVV10, 0.33 (29%) in optB88-vdW and 0.29 (25%) in RPBE. In rev-vdW-DF2, all of them were too strong. RPBE's error is mostly that of NH₃ and two alkanes, which it binds too weakly or not at all. In rev-vdW-DF2, 7 differences between them of over 0.2 eV (0.61 on average) were 25% off, and 100% had the right sign. So rev-vdW-DF2 missed our pass mark (0.2 eV and 25%, with differences under 50% off and 85% right in sign). Trends between faces are barely tested. No measured case had a halogen, a precursor or a large ligand, or was on Mo or a compound."], "members": [{"member": "Ir(111)", "rev-vdW-DF2": -0.06, "r²SCAN+rVV10": -0.17, "optB88-vdW": 0.0, "RPBE": 0.39}, {"member": "Ir(211)", "rev-vdW-DF2": -0.67, "r²SCAN+rVV10": -0.85, "optB88-vdW": -0.53, "RPBE": -0.37}, {"member": "Ru(0001)", "rev-vdW-DF2": -0.31, "r²SCAN+rVV10": -0.43, "optB88-vdW": -0.14, "RPBE": 0.1}], "agreement": {"margin": 0.05, "all methods but RPBE": {"on_each_member's_sign": {"agree": 2, "disagree": 0, "too_close_to_tell": 1}, "on_each_pair's_order": {"agree": 3, "disagree": 0}}, "all methods": {"on_each_member's_sign": {"agree": 1, "disagree": 2}, "on_each_pair's_order": {"agree": 3, "disagree": 0}}, "r²SCAN+rVV10 against rev-vdW-DF2": {"on_each_member's_sign": {"agree": 3, "disagree": 0}, "on_each_pair's_order": {"agree": 3, "disagree": 0}, "mean_difference": -0.137, "mean_absolute_difference_as_percent_of_the_mean_size": 39.4, "mean_absolute_difference_in_changes_between_members_as_percent_of_their_mean_size": 11.5}, "optB88-vdW against rev-vdW-DF2": {"on_each_member's_sign": {"agree": 2, "disagree": 0, "too_close_to_tell": 1}, "on_each_pair's_order": {"agree": 3, "disagree": 0}, "mean_difference": 0.123, "mean_absolute_difference_as_percent_of_the_mean_size": 35.6, "mean_absolute_difference_in_changes_between_members_as_percent_of_their_mean_size": 18.0}, "RPBE against rev-vdW-DF2": {"on_each_member's_sign": {"agree": 1, "disagree": 2}, "on_each_pair's_order": {"agree": 3, "disagree": 0}, "mean_difference": 0.387, "mean_absolute_difference_as_percent_of_the_mean_size": 111.5, "mean_absolute_difference_in_changes_between_members_as_percent_of_their_mean_size": 24.6}}}, {"quantity": "the barrier, as the rise from the reactants to the highest of them, the top and the products, in eV", "methods_and_checks": ["Plane-wave PAW DFT. rev-vdW-DF2 made the structures and vibrations, from starts that learned potentials proposed, and r²SCAN+rVV10, optB88-vdW and RPBE are single points on those structures. optB88-vdW is close kin to rev-vdW-DF2, so their agreement shows little, and RPBE has no dispersion, so it binds large fragments too weakly. A star marks what is adsorbed. Each fragment is alone in its cell on a clean face, where a film that grows is crowded and rough. Energies are electronic, with no zero-point energy unless they say so. Against 15 barriers of small molecules on Ru, Rh, Ir and NiAl, derived from measurements (three are those of functionals that match molecular beams, one of them RPBE), the mean absolute error was 0.41 eV (46% of the mean size) in rev-vdW-DF2, 0.50 (55%) in r²SCAN+rVV10, 0.35 (39%) in optB88-vdW and 0.16 (18%) in RPBE. On average rev-vdW-DF2 put the 7 from the gas 0.56 eV (77%) too low, the 5 splittings on the surface 0.29 eV (31%) too low and the 3 recombinations 0.28 eV (22%) too high. In rev-vdW-DF2, 29 differences between them of over 0.2 eV (0.87 on average) were 58% off, and 86% had the right sign. So rev-vdW-DF2 missed our pass mark (0.2 eV and 25%, with differences under 50% off and 85% right in sign). RPBE met it. Trends between faces are barely tested. No measured case had a halogen, a precursor or a large ligand, or was on Mo or a silicide."], "members": [{"member": "Ir(111)", "rev-vdW-DF2": 0.68, "r²SCAN+rVV10": 0.61, "optB88-vdW": 0.77, "RPBE": 1.1}, {"member": "Ir(211)", "rev-vdW-DF2": 0.29, "r²SCAN+rVV10": 0.22, "optB88-vdW": 0.39, "RPBE": 0.47}, {"member": "Ru(0001)", "rev-vdW-DF2": 0.65, "r²SCAN+rVV10": 0.62, "optB88-vdW": 0.77, "RPBE": 0.9}], "agreement": {"margin": 0.05, "all methods but RPBE": {"on_each_member's_sign": {"agree": 3, "disagree": 0}, "on_each_pair's_order": {"agree": 2, "disagree": 0, "too_close_to_tell": 1}}, "all methods": {"on_each_member's_sign": {"agree": 3, "disagree": 0}, "on_each_pair's_order": {"agree": 2, "disagree": 0, "too_close_to_tell": 1}}, "r²SCAN+rVV10 against rev-vdW-DF2": {"on_each_member's_sign": {"agree": 3, "disagree": 0}, "on_each_pair's_order": {"agree": 2, "disagree": 0, "too_close_to_tell": 1}, "mean_difference": -0.0567, "mean_absolute_difference_as_percent_of_the_mean_size": 10.5, "mean_absolute_difference_in_changes_between_members_as_percent_of_their_mean_size": 10.3}, "optB88-vdW against rev-vdW-DF2": {"on_each_member's_sign": {"agree": 3, "disagree": 0}, "on_each_pair's_order": {"agree": 2, "disagree": 0, "too_close_to_tell": 1}, "mean_difference": 0.103, "mean_absolute_difference_as_percent_of_the_mean_size": 19.1, "mean_absolute_difference_in_changes_between_members_as_percent_of_their_mean_size": 7.7}, "RPBE against rev-vdW-DF2": {"on_each_member's_sign": {"agree": 3, "disagree": 0}, "on_each_pair's_order": {"agree": 2, "disagree": 0, "too_close_to_tell": 1}, "mean_difference": 0.283, "mean_absolute_difference_as_percent_of_the_mean_size": 52.5, "mean_absolute_difference_in_changes_between_members_as_percent_of_their_mean_size": 61.5}}}]}